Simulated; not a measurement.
{"material": "amorphous Tb₀.₈Ge₀.₂O₁.₁₆N₀.₂₉ on 4H-SiC", "family": "amorphous insulators on GaN and silicon carbide", "design": {"channel": "4H-SiC", "host": "Tb", "guest": "Ge", "share": 0.2, "nitrogen": 0.2}, "what": "one periodic stack of amorphous Tb₀.₈Ge₀.₂O₁.₁₆N₀.₂₉ and 4H-SiC(0001), with two interfaces", "formula": "Tb32C120Ge8H24N14O55Si120", "method": "Quenched from the melt with the learned potential PET-MAD, and partly relaxed in r²SCAN (our DFT code) with the channel's inner planes held. The barriers use this stack's line-up, HSE06 edges for the channel, and dielectric-dependent PBE0 edges for the vibrating glass. The channel is two mirrored halves, whose backs are capped with hydrogen and face each other across a gap.", "check_against_measurements": {"summary": "Barriers for holes were compared with 18 photoemission values from three groups, mostly of simple oxides on GaN. A change of insulator within one group's values was 0.63 eV off, against 1.03 eV for predicting no change, but among the metal oxides alone it was hardly better than predicting no change. Barriers for electrons failed the same check (1.6 eV off, no better than no change), and oxynitrides, the interface's own dipole and the other properties are unchecked.", "properties": {"barrier for holes": {"bar": "missed, with an error in a change of 0.63 eV, where 0.5 was allowed and predicting no change gives 1.03", "least_change_taken_as_resolved": "0.65 eV"}}, "failed": {"barrier for electrons": "an error in a change of 1.63 eV, against a bar of 0.50 and 1.60 for predicting no change"}}, "known_limit": "Against 12 measured cases on GaN and SiC, ten of this method's conduction edges were within about 0.8 eV, as often high as low. MgO's was about 3 eV too low, and that of an oxide of Al and Ti 1.5 eV too high. So a change in the barrier for electrons between insulators was no better than predicting none. Where our DFT code holds a lanthanide's 4f shell in the core, it uses pslibrary's PAW files with an added f projector. That projector was set by agreement with VASP, so a repeat in VASP isn't wholly independent.", "caveats": ["The learned potential treated Tb as Y. DFT has Tb with its 4f shell in the core, so the edges leave out any 4f levels.", "By our own rule, a cell is partly crystallised if its cations' strongest Bragg peak is over half a perfect crystal's. Glassy ones have 0.15 to 0.4 of it, and some lie between.", "The hybrid's gaps of these glasses can miss those of real films by about 2 eV either way. Silica's is 9.9 eV against a measured 8.9 (Afanas'ev and Stesmans, 2000), and MgO's barriers on GaN are 2.3 eV for holes and 0.1 for electrons, against a measured 1.2 and 2.8 (Supardan and colleagues, 2019)."], "quench_ps": 13.8, "partly_crystallised": false, "strongest_bragg_peak_of_the_cations": 0.412, "barriers_ev": {"electrons": null, "holes": null}, "r2scan_gap_at_one_k_point_ev": 0.005, "largest_force_left_ev_angstrom": 0.081, "structure_from_learned_potential": {"lattice_angstrom": [[9.228, 5.328, 0.0], [-9.228, 5.328, 0.0], [0.0, 0.0, 45.372]], "sites_fractional": [["Si", 0.0052, 0.5045, 0.6023], ["Si", 0.1717, 0.8438, 0.6036], ["Si", 0.0008, 0.0051, 0.6055], ["Si", 0.1659, 0.3331, 0.6044], ["Si", 0.3326, 0.6668, 0.6041], ["Si", 0.3382, 0.1705, 0.6045], ["Si", 0.4929, 0.4988, 0.604], ["Si", 0.6631, 0.8322, 0.6079], ["Si", 0.4995, 0.0012, 0.6035], ["Si", 0.6685, 0.3425, 0.6028], ["Si", 0.8382, 0.6713, 0.6053], ["Si", 0.8327, 0.1814, 0.6049], ["C", 0.1691, 0.6732, 0.5899], ["C", 0.3366, 0.0053, 0.5891], ["C", 0.1687, 0.1679, 0.5906], ["C", 0.3298, 0.5005, 0.5894], ["C", 0.5004, 0.8338, 0.5905], ["C", 0.4993, 0.3369, 0.5894], ["C", 0.6671, 0.6676, 0.5917], ["C", 0.8314, 0.0059, 0.5928], ["C", 0.6648, 0.1712, 0.5897], ["C", 0.8386, 0.5062, 0.5896], ["C", 0.0009, 0.8387, 0.5904], ["C", 0.0018, 0.337, 0.5894], ["Si", 0.1673, 0.6679, 0.5485], ["Si", 0.3339, 0.0011, 0.5483], ["Si", 0.167, 0.1666, 0.5491], ["Si", 0.3327, 0.5, 0.5485], ["Si", 0.5005, 0.8332, 0.5491], ["Si", 0.4994, 0.3337, 0.5484], ["Si", 0.6668, 0.6671, 0.5496], ["Si", 0.8325, 0.0008, 0.55], ["Si", 0.6662, 0.1671, 0.5486], ["Si", 0.8342, 0.5014, 0.5484], ["Si", 0.9998, 0.8343, 0.549], ["Si", 0.0002, 0.3335, 0.5484], ["C", 0.1667, 0.5, 0.5347], ["C", 0.3333, 0.8333, 0.5347], ["C", 0.1667, 1.0, 0.5347], ["C", 0.3333, 0.3333, 0.5347], ["C", 0.5, 0.6667, 0.5347], ["C", 0.5, 0.1667, 0.5347], ["C", 0.6667, 0.5, 0.5347], ["C", 0.8333, 0.8333, 0.5347], ["C", 0.6667, 1.0, 0.5347], ["C", 0.8333, 0.3333, 0.5347], ["C", 0.0, 0.6667, 0.5347], ["C", 0.0, 0.1667, 0.5347], ["Si", 0.1667, 0.5, 0.493], ["Si", 0.3333, 0.8333, 0.493], ["Si", 0.1667, 1.0, 0.493], ["Si", 0.3333, 0.3333, 0.493], ["Si", 0.5, 0.6667, 0.493], ["Si", 0.5, 0.1667, 0.493], ["Si", 0.6667, 0.5, 0.493], ["Si", 0.8333, 0.8333, 0.493], ["Si", 0.6667, 1.0, 0.493], ["Si", 0.8333, 0.3333, 0.493], ["Si", 0.0, 0.6667, 0.493], ["Si", 0.0, 0.1667, 0.493], ["C", 0.1667, 0.6667, 0.4791], ["C", 0.3333, 0.0, 0.4791], ["C", 0.1667, 0.1667, 0.4791], ["C", 0.3333, 0.5, 0.4791], ["C", 0.5, 0.8333, 0.4791], ["C", 0.5, 0.3333, 0.4791], ["C", 0.6667, 0.6667, 0.4791], ["C", 0.8333, 0.0, 0.4791], ["C", 0.6667, 0.1667, 0.4791], ["C", 0.8333, 0.5, 0.4791], ["C", 0.0, 0.8333, 0.4791], ["C", 0.0, 0.3333, 0.4791], ["Si", 0.1667, 0.6667, 0.4375], ["Si", 0.3333, 0.0, 0.4375], ["Si", 0.1667, 0.1667, 0.4375], ["Si", 0.3333, 0.5, 0.4375], ["Si", 0.5, 0.8333, 0.4375], ["Si", 0.5, 0.3333, 0.4375], ["Si", 0.6667, 0.6667, 0.4375], ["Si", 0.8333, 0.0, 0.4375], ["Si", 0.6667, 0.1667, 0.4375], ["Si", 0.8333, 0.5, 0.4375], ["Si", 0.0, 0.8333, 0.4375], ["Si", 0.0, 0.3333, 0.4375], ["C", 1.0, 0.5, 0.4238], ["C", 0.1667, 0.8333, 0.4238], ["C", 0.0, 0.0, 0.4238], ["C", 0.1667, 0.3333, 0.4238], ["C", 0.3333, 0.6667, 0.4238], ["C", 0.3333, 0.1667, 0.4238], ["C", 0.5, 0.5, 0.4238], ["C", 0.6667, 0.8333, 0.4238], ["C", 0.5, 1.0, 0.4238], ["C", 0.6667, 0.3333, 0.4238], ["C", 0.8333, 0.6667, 0.4238], ["C", 0.8333, 0.1667, 0.4238], ["Si", 1.0, 0.5, 0.382], ["Si", 0.1667, 0.8333, 0.382], ["Si", 0.0, 0.0, 0.382], ["Si", 0.1667, 0.3333, 0.382], ["Si", 0.3333, 0.6667, 0.382], ["Si", 0.3333, 0.1667, 0.382], ["Si", 0.5, 0.5, 0.382], ["Si", 0.6667, 0.8333, 0.382], ["Si", 0.5, 1.0, 0.382], ["Si", 0.6667, 0.3333, 0.382], ["Si", 0.8333, 0.6667, 0.382], ["Si", 0.8333, 0.1667, 0.382], ["C", 0.1667, 0.6667, 0.3681], ["C", 0.3333, 0.0, 0.3681], ["C", 0.1667, 0.1667, 0.3681], ["C", 0.3333, 0.5, 0.3681], ["C", 0.5, 0.8333, 0.3681], ["C", 0.5, 0.3333, 0.3681], ["C", 0.6667, 0.6667, 0.3681], ["C", 0.8333, 0.0, 0.3681], ["C", 0.6667, 0.1667, 0.3681], ["C", 0.8333, 0.5, 0.3681], ["C", 0.0, 0.8333, 0.3681], ["C", 0.0, 0.3333, 0.3681], ["H", 0.1667, 0.6667, 0.3445], ["H", 0.3333, 0.0, 0.3445], ["H", 0.1667, 0.1667, 0.3445], ["H", 0.3333, 0.5, 0.3445], ["H", 0.5, 0.8333, 0.3445], ["H", 0.5, 0.3333, 0.3445], ["H", 0.6667, 0.6667, 0.3445], ["H", 0.8333, 0.0, 0.3445], ["H", 0.6667, 0.1667, 0.3445], ["H", 0.8333, 0.5, 0.3445], ["H", 0.0, 0.8333, 0.3445], ["H", 0.0, 0.3333, 0.3445], ["Si", 0.0038, 0.5, 0.0008], ["Si", 0.1701, 0.833, 0.9998], ["Si", 0.0003, 0.0044, 0.9987], ["Si", 0.1672, 0.3292, 0.9995], ["Si", 0.3365, 0.6651, 0.0017], ["Si", 0.3336, 0.1633, 0.9993], ["Si", 0.5052, 0.4954, 0.9966], ["Si", 0.6669, 0.8275, 0.0004], ["Si", 0.5026, 0.9974, 0.9988], ["Si", 0.6657, 0.331, 0.9974], ["Si", 0.8378, 0.6695, 0.0004], ["Si", 0.832, 0.1705, 0.0], ["C", 0.1689, 0.6657, 0.0145], ["C", 0.3365, 0.9983, 0.0136], ["C", 0.1668, 0.1655, 0.0135], ["C", 0.3362, 0.4964, 0.0126], ["C", 0.5016, 0.8317, 0.0142], ["C", 0.5012, 0.331, 0.013], ["C", 0.6683, 0.6621, 0.014], ["C", 0.8332, 0.0016, 0.0131], ["C", 0.665, 0.1668, 0.0136], ["C", 0.835, 0.4994, 0.0122], ["C", 0.0023, 0.8369, 0.0134], ["C", 0.0024, 0.3334, 0.0141], ["Si", 0.167, 0.6666, 0.0558], ["Si", 0.3344, 1.0, 0.0551], ["Si", 0.1665, 0.1665, 0.0552], ["Si", 0.3342, 0.4989, 0.0549], ["Si", 0.5002, 0.8334, 0.0556], ["Si", 0.5005, 0.3332, 0.0547], ["Si", 0.6666, 0.6653, 0.0553], ["Si", 0.8335, 0.0004, 0.055], ["Si", 0.6656, 0.1667, 0.0551], ["Si", 0.833, 0.4996, 0.055], ["Si", 0.0003, 0.8345, 0.0552], ["Si", 0.0006, 0.3333, 0.0556], ["C", 0.1667, 0.5, 0.0692], ["C", 0.3333, 0.8333, 0.0692], ["C", 0.1667, 1.0, 0.0692], ["C", 0.3333, 0.3333, 0.0692], ["C", 0.5, 0.6667, 0.0692], ["C", 0.5, 0.1667, 0.0692], ["C", 0.6667, 0.5, 0.0692], ["C", 0.8333, 0.8333, 0.0692], ["C", 0.6667, 1.0, 0.0692], ["C", 0.8333, 0.3333, 0.0692], ["C", 0.0, 0.6667, 0.0692], ["C", 0.0, 0.1667, 0.0692], ["Si", 0.1667, 0.5, 0.111], ["Si", 0.3333, 0.8333, 0.111], ["Si", 0.1667, 1.0, 0.111], ["Si", 0.3333, 0.3333, 0.111], ["Si", 0.5, 0.6667, 0.111], ["Si", 0.5, 0.1667, 0.111], ["Si", 0.6667, 0.5, 0.111], ["Si", 0.8333, 0.8333, 0.111], ["Si", 0.6667, 1.0, 0.111], ["Si", 0.8333, 0.3333, 0.111], ["Si", 0.0, 0.6667, 0.111], ["Si", 0.0, 0.1667, 0.111], ["C", 0.1667, 0.6667, 0.1249], ["C", 0.3333, 0.0, 0.1249], ["C", 0.1667, 0.1667, 0.1249], ["C", 0.3333, 0.5, 0.1249], ["C", 0.5, 0.8333, 0.1249], ["C", 0.5, 0.3333, 0.1249], ["C", 0.6667, 0.6667, 0.1249], ["C", 0.8333, 0.0, 0.1249], ["C", 0.6667, 0.1667, 0.1249], ["C", 0.8333, 0.5, 0.1249], ["C", 0.0, 0.8333, 0.1249], ["C", 0.0, 0.3333, 0.1249], ["Si", 0.1667, 0.6667, 0.1665], ["Si", 0.3333, 0.0, 0.1665], ["Si", 0.1667, 0.1667, 0.1665], ["Si", 0.3333, 0.5, 0.1665], ["Si", 0.5, 0.8333, 0.1665], ["Si", 0.5, 0.3333, 0.1665], ["Si", 0.6667, 0.6667, 0.1665], ["Si", 0.8333, 0.0, 0.1665], ["Si", 0.6667, 0.1667, 0.1665], ["Si", 0.8333, 0.5, 0.1665], ["Si", 0.0, 0.8333, 0.1665], ["Si", 0.0, 0.3333, 0.1665], ["C", 1.0, 0.5, 0.1802], ["C", 0.1667, 0.8333, 0.1802], ["C", 0.0, 0.0, 0.1802], ["C", 0.1667, 0.3333, 0.1802], ["C", 0.3333, 0.6667, 0.1802], ["C", 0.3333, 0.1667, 0.1802], ["C", 0.5, 0.5, 0.1802], ["C", 0.6667, 0.8333, 0.1802], ["C", 0.5, 1.0, 0.1802], ["C", 0.6667, 0.3333, 0.1802], ["C", 0.8333, 0.6667, 0.1802], ["C", 0.8333, 0.1667, 0.1802], ["Si", 1.0, 0.5, 0.222], ["Si", 0.1667, 0.8333, 0.222], ["Si", 0.0, 0.0, 0.222], ["Si", 0.1667, 0.3333, 0.222], ["Si", 0.3333, 0.6667, 0.222], ["Si", 0.3333, 0.1667, 0.222], ["Si", 0.5, 0.5, 0.222], ["Si", 0.6667, 0.8333, 0.222], ["Si", 0.5, 1.0, 0.222], ["Si", 0.6667, 0.3333, 0.222], ["Si", 0.8333, 0.6667, 0.222], ["Si", 0.8333, 0.1667, 0.222], ["C", 0.1667, 0.6667, 0.2359], ["C", 0.3333, 0.0, 0.2359], ["C", 0.1667, 0.1667, 0.2359], ["C", 0.3333, 0.5, 0.2359], ["C", 0.5, 0.8333, 0.2359], ["C", 0.5, 0.3333, 0.2359], ["C", 0.6667, 0.6667, 0.2359], ["C", 0.8333, 0.0, 0.2359], ["C", 0.6667, 0.1667, 0.2359], ["C", 0.8333, 0.5, 0.2359], ["C", 0.0, 0.8333, 0.2359], ["C", 0.0, 0.3333, 0.2359], ["H", 0.1667, 0.6667, 0.2595], ["H", 0.3333, 0.0, 0.2595], ["H", 0.1667, 0.1667, 0.2595], ["H", 0.3333, 0.5, 0.2595], ["H", 0.5, 0.8333, 0.2595], ["H", 0.5, 0.3333, 0.2595], ["H", 0.6667, 0.6667, 0.2595], ["H", 0.8333, 0.0, 0.2595], ["H", 0.6667, 0.1667, 0.2595], ["H", 0.8333, 0.5, 0.2595], ["H", 0.0, 0.8333, 0.2595], ["H", 0.0, 0.3333, 0.2595], ["Tb", 0.8659, 0.2715, 0.8077], ["Tb", 0.8213, 0.0279, 0.666], ["O", 0.3267, 0.5503, 0.8576], ["Tb", 0.5788, 0.8978, 0.8018], ["O", 0.7017, 0.5973, 0.8522], ["Tb", 0.4527, 0.3378, 0.7263], ["O", 0.3712, 0.0154, 0.9058], ["O", 0.0144, 0.4957, 0.9637], ["N", 0.5396, 0.8721, 0.9001], ["Tb", 0.2613, 0.4728, 0.6759], ["O", 0.1805, 0.5619, 0.9136], ["O", 0.4446, 0.9178, 0.7484], ["Tb", 0.7023, 0.9886, 0.9362], ["O", 0.647, 0.2366, 0.9012], ["O", 0.1918, 0.4605, 0.7489], ["N", 0.6542, 0.8235, 0.6457], ["O", 0.0166, 0.3344, 0.6945], ["O", 0.3768, 0.1083, 0.7048], ["O", 0.0628, 0.5135, 0.8155], ["O", 0.6401, 0.046, 0.6931], ["O", 0.8868, 0.4944, 0.8842], ["Tb", 0.6431, 0.5994, 0.6681], ["O", 0.6722, 0.3624, 0.6378], ["O", 0.3235, 0.6555, 0.9649], ["Tb", 0.638, 0.1139, 0.7391], ["O", 0.8264, 0.1853, 0.9646], ["Tb", 0.927, 0.104, 0.8677], ["O", 0.021, 0.5095, 0.6389], ["O", 0.7292, 0.7186, 0.9098], ["O", 0.003, 0.0124, 0.6416], ["Tb", 0.4272, 0.1675, 0.8089], ["Tb", 0.1056, 0.5349, 0.8655], ["Tb", 0.6174, 0.6027, 0.8106], ["N", 0.641, 0.519, 0.757], ["Tb", 0.5366, 0.0347, 0.8709], ["O", 0.3276, 0.1611, 0.9642], ["Tb", 0.2033, 0.0017, 0.8779], ["O", 0.1585, 0.3261, 0.6398], ["O", 0.6006, 0.7515, 0.7629], ["Ge", 0.7525, 0.7211, 0.7569], ["N", 0.8455, 0.768, 0.7915], ["Ge", 0.9472, 0.8898, 0.7241], ["N", 0.0703, 0.8599, 0.7024], ["Ge", 0.0838, 0.1713, 0.9344], ["O", 0.3263, 0.6586, 0.6398], ["O", 0.6123, 0.7776, 0.8345], ["Ge", 0.1761, 0.4988, 0.9486], ["O", 0.0453, 0.2232, 0.7869], ["Ge", 0.6929, 0.3966, 0.774], ["N", 0.6829, 0.352, 0.8125], ["Tb", 0.5476, 0.684, 0.8779], ["O", 0.2452, 0.2834, 0.7045], ["Tb", 0.2216, 0.4439, 0.8035], ["O", 0.4357, 0.9624, 0.8238], ["N", 0.827, 0.2096, 0.6423], ["O", 0.1343, 0.7569, 0.8555], ["O", 0.8493, 0.689, 0.9625], ["Ge", 0.9188, 0.365, 0.6655], ["Tb", 0.835, 0.3501, 0.9287], ["Tb", 0.9107, 0.7265, 0.8715], ["Tb", 0.0199, 0.9897, 0.8005], ["O", 0.1511, 0.7165, 0.7575], ["O", 0.7425, 0.0866, 0.7762], ["Ge", 0.0289, 0.8538, 0.9477], ["Tb", 0.2074, 0.7649, 0.8076], ["O", 0.4693, 0.4891, 0.6395], ["Tb", 0.1835, 0.0829, 0.6754], ["O", 0.4115, 0.183, 0.8559], ["O", 0.3861, 0.3731, 0.8135], ["O", 0.2235, 0.9803, 0.7917], ["Tb", 0.0648, 0.2244, 0.7373], ["O", 0.7482, 0.1134, 0.8431], ["N", 0.0052, 0.9624, 0.8503], ["O", 0.0727, 0.3067, 0.8481], ["O", 0.8272, 0.3667, 0.756], ["N", 0.1636, 0.8231, 0.9627], ["O", 0.5103, 0.9835, 0.9628], ["O", 0.1799, 0.8611, 0.639], ["Tb", 0.3046, 0.3375, 0.8643], ["O", 0.5858, 0.3987, 0.6912], ["Tb", 0.4668, 0.8239, 0.6716], ["O", 0.3581, 0.6836, 0.7932], ["Tb", 0.2454, 0.9388, 0.7419], ["O", 0.2217, 0.66, 0.697], ["N", 0.0042, 0.0067, 0.9593], ["Tb", 0.3813, 0.6892, 0.744], ["O", 0.524, 0.2262, 0.7601], ["O", 0.6713, 0.3322, 0.9611], ["N", 0.1607, 0.3303, 0.9603], ["O", 0.0796, 0.0263, 0.7497], ["Ge", 0.6674, 0.6634, 0.946], ["Tb", 0.6572, 0.3847, 0.8642], ["O", 0.3502, 0.1687, 0.6406], ["Tb", 0.548, 0.1923, 0.6682], ["N", 0.6631, 0.8108, 0.9636], ["Tb", 0.4627, 0.2707, 0.9283], ["O", 0.0393, 0.8403, 0.91], ["O", 0.8495, 0.6739, 0.6414], ["N", 0.5241, 0.4922, 0.9587], ["O", 0.9233, 0.1683, 0.9149], ["N", 0.1928, 0.1844, 0.9034], ["O", 0.4776, 0.6372, 0.6975], ["Tb", 0.0493, 0.6981, 0.6693], ["O", 0.8861, 0.4786, 0.689], ["Tb", 0.3417, 0.8347, 0.9304], ["Tb", 0.0323, 0.5259, 0.7314], ["O", 0.4998, 0.4286, 0.8909], ["O", 0.938, 0.0343, 0.705], ["O", 0.4939, 0.9977, 0.6393]]}, "structure_after_r2scan": {"lattice_angstrom": [[9.228, 5.328, 0.0], [-9.228, 5.328, 0.0], [0.0, 0.0, 45.372]], "sites_fractional": [["Si", 0.0044, 0.5026, 0.6023], ["Si", 0.1709, 0.8436, 0.6038], ["Si", 0.0009, 0.0041, 0.6055], ["Si", 0.1644, 0.3308, 0.6042], ["Si", 0.331, 0.6653, 0.6042], ["Si", 0.3398, 0.17, 0.604], ["Si", 0.4913, 0.4973, 0.6042], ["Si", 0.6631, 0.8306, 0.6082], ["Si", 0.4977, 0.9985, 0.6036], ["Si", 0.668, 0.3437, 0.6031], ["Si", 0.8388, 0.6703, 0.6053], ["Si", 0.8302, 0.1799, 0.6053], ["C", 0.1676, 0.6722, 0.5903], ["C", 0.3353, 0.003, 0.589], ["C", 0.1684, 0.1661, 0.5906], ["C", 0.3283, 0.4989, 0.5895], ["C", 0.4993, 0.8314, 0.5907], ["C", 0.4989, 0.3366, 0.5892], ["C", 0.6661, 0.6653, 0.5921], ["C", 0.8305, 0.0044, 0.5931], ["C", 0.6623, 0.1698, 0.59], ["C", 0.838, 0.5046, 0.5896], ["C", 0.9999, 0.8375, 0.5905], ["C", 0.9997, 0.3345, 0.5895], ["Si", 0.1673, 0.6682, 0.5487], ["Si", 0.334, 0.0009, 0.5483], ["Si", 0.1674, 0.1666, 0.549], ["Si", 0.3327, 0.4999, 0.5485], ["Si", 0.5006, 0.833, 0.5491], ["Si", 0.4998, 0.334, 0.5483], ["Si", 0.6669, 0.6669, 0.5497], ["Si", 0.8326, 0.001, 0.55], ["Si", 0.6661, 0.1673, 0.5487], ["Si", 0.8345, 0.5014, 0.5484], ["Si", 0.0002, 0.8344, 0.549], ["Si", 0.0, 0.3333, 0.5484], ["C", 0.1667, 0.5, 0.5347], ["C", 0.3333, 0.8333, 0.5347], ["C", 0.1667, 1.0, 0.5347], ["C", 0.3333, 0.3333, 0.5347], ["C", 0.5, 0.6667, 0.5347], ["C", 0.5, 0.1667, 0.5347], ["C", 0.6667, 0.5, 0.5347], ["C", 0.8333, 0.8333, 0.5347], ["C", 0.6667, 1.0, 0.5347], ["C", 0.8333, 0.3333, 0.5347], ["C", 0.0, 0.6667, 0.5347], ["C", 0.0, 0.1667, 0.5347], ["Si", 0.1667, 0.5, 0.493], ["Si", 0.3333, 0.8333, 0.493], ["Si", 0.1667, 1.0, 0.493], ["Si", 0.3333, 0.3333, 0.493], ["Si", 0.5, 0.6667, 0.493], ["Si", 0.5, 0.1667, 0.493], ["Si", 0.6667, 0.5, 0.493], ["Si", 0.8333, 0.8333, 0.493], ["Si", 0.6667, 1.0, 0.493], ["Si", 0.8333, 0.3333, 0.493], ["Si", 0.0, 0.6667, 0.493], ["Si", 0.0, 0.1667, 0.493], ["C", 0.1667, 0.6667, 0.4791], ["C", 0.3333, 0.0, 0.4791], ["C", 0.1667, 0.1667, 0.4791], ["C", 0.3333, 0.5, 0.4791], ["C", 0.5, 0.8333, 0.4791], ["C", 0.5, 0.3333, 0.4791], ["C", 0.6667, 0.6667, 0.4791], ["C", 0.8333, 0.0, 0.4791], ["C", 0.6667, 0.1667, 0.4791], ["C", 0.8333, 0.5, 0.4791], ["C", 0.0, 0.8333, 0.4791], ["C", 0.0, 0.3333, 0.4791], ["Si", 0.1667, 0.6667, 0.4375], ["Si", 0.3333, 0.0, 0.4375], ["Si", 0.1667, 0.1667, 0.4375], ["Si", 0.3333, 0.5, 0.4375], ["Si", 0.5, 0.8333, 0.4375], ["Si", 0.5, 0.3333, 0.4375], ["Si", 0.6667, 0.6667, 0.4375], ["Si", 0.8333, 0.0, 0.4375], ["Si", 0.6667, 0.1667, 0.4375], ["Si", 0.8333, 0.5, 0.4375], ["Si", 0.0, 0.8333, 0.4375], ["Si", 0.0, 0.3333, 0.4375], ["C", 1.0, 0.5, 0.4238], ["C", 0.1667, 0.8333, 0.4238], ["C", 0.0, 0.0, 0.4238], ["C", 0.1667, 0.3333, 0.4238], ["C", 0.3333, 0.6667, 0.4238], ["C", 0.3333, 0.1667, 0.4238], ["C", 0.5, 0.5, 0.4238], ["C", 0.6667, 0.8333, 0.4238], ["C", 0.5, 1.0, 0.4238], ["C", 0.6667, 0.3333, 0.4238], ["C", 0.8333, 0.6667, 0.4238], ["C", 0.8333, 0.1667, 0.4238], ["Si", 1.0, 0.5, 0.382], ["Si", 0.1667, 0.8333, 0.382], ["Si", 0.0, 0.0, 0.382], ["Si", 0.1667, 0.3333, 0.382], ["Si", 0.3333, 0.6667, 0.382], ["Si", 0.3333, 0.1667, 0.382], ["Si", 0.5, 0.5, 0.382], ["Si", 0.6667, 0.8333, 0.382], ["Si", 0.5, 1.0, 0.382], ["Si", 0.6667, 0.3333, 0.382], ["Si", 0.8333, 0.6667, 0.382], ["Si", 0.8333, 0.1667, 0.382], ["C", 0.1667, 0.6667, 0.3681], ["C", 0.3333, 0.0, 0.3681], ["C", 0.1667, 0.1667, 0.3681], ["C", 0.3333, 0.5, 0.3681], ["C", 0.5, 0.8333, 0.3681], ["C", 0.5, 0.3333, 0.3681], ["C", 0.6667, 0.6667, 0.3681], ["C", 0.8333, 0.0, 0.3681], ["C", 0.6667, 0.1667, 0.3681], ["C", 0.8333, 0.5, 0.3681], ["C", 0.0, 0.8333, 0.3681], ["C", 0.0, 0.3333, 0.3681], ["H", 0.1667, 0.6667, 0.3445], ["H", 0.3333, 0.0, 0.3445], ["H", 0.1667, 0.1667, 0.3445], ["H", 0.3333, 0.5, 0.3445], ["H", 0.5, 0.8333, 0.3445], ["H", 0.5, 0.3333, 0.3445], ["H", 0.6667, 0.6667, 0.3445], ["H", 0.8333, 0.0, 0.3445], ["H", 0.6667, 0.1667, 0.3445], ["H", 0.8333, 0.5, 0.3445], ["H", 0.0, 0.8333, 0.3445], ["H", 0.0, 0.3333, 0.3445], ["Si", 0.0026, 0.4981, 0.0012], ["Si", 0.1688, 0.8313, 0.0004], ["Si", 0.999, 0.0015, 0.999], ["Si", 0.1659, 0.3267, 0.9998], ["Si", 0.3346, 0.6629, 0.002], ["Si", 0.3322, 0.1617, 0.9995], ["Si", 0.5046, 0.4954, 0.9975], ["Si", 0.6659, 0.8261, 0.0005], ["Si", 0.5004, 0.9953, 0.999], ["Si", 0.6649, 0.3296, 0.9976], ["Si", 0.8371, 0.6675, 0.001], ["Si", 0.8309, 0.1687, 0.0003], ["C", 0.1679, 0.6641, 0.0148], ["C", 0.3355, 0.9972, 0.0138], ["C", 0.1656, 0.1634, 0.0137], ["C", 0.3347, 0.4948, 0.0129], ["C", 0.5003, 0.8298, 0.0141], ["C", 0.5002, 0.3291, 0.0131], ["C", 0.6681, 0.6615, 0.0143], ["C", 0.8322, 0.9999, 0.0132], ["C", 0.6636, 0.1647, 0.0136], ["C", 0.8339, 0.4977, 0.0124], ["C", 0.0012, 0.8347, 0.0138], ["C", 0.0013, 0.3315, 0.0143], ["Si", 0.1669, 0.6664, 0.0559], ["Si", 0.3344, 0.9999, 0.0552], ["Si", 0.1661, 0.1661, 0.0553], ["Si", 0.3339, 0.4985, 0.0551], ["Si", 0.5, 0.8331, 0.0555], ["Si", 0.5004, 0.3328, 0.0548], ["Si", 0.6666, 0.6653, 0.0555], ["Si", 0.8333, 0.0001, 0.0551], ["Si", 0.6653, 0.1664, 0.0551], ["Si", 0.8329, 0.4991, 0.0551], ["Si", 0.0002, 0.8343, 0.0554], ["Si", 0.0005, 0.3329, 0.0556], ["C", 0.1667, 0.5, 0.0692], ["C", 0.3333, 0.8333, 0.0692], ["C", 0.1667, 1.0, 0.0692], ["C", 0.3333, 0.3333, 0.0692], ["C", 0.5, 0.6667, 0.0692], ["C", 0.5, 0.1667, 0.0692], ["C", 0.6667, 0.5, 0.0692], ["C", 0.8333, 0.8333, 0.0692], ["C", 0.6667, 1.0, 0.0692], ["C", 0.8333, 0.3333, 0.0692], ["C", 0.0, 0.6667, 0.0692], ["C", 0.0, 0.1667, 0.0692], ["Si", 0.1667, 0.5, 0.111], ["Si", 0.3333, 0.8333, 0.111], ["Si", 0.1667, 1.0, 0.111], ["Si", 0.3333, 0.3333, 0.111], ["Si", 0.5, 0.6667, 0.111], ["Si", 0.5, 0.1667, 0.111], ["Si", 0.6667, 0.5, 0.111], ["Si", 0.8333, 0.8333, 0.111], ["Si", 0.6667, 1.0, 0.111], ["Si", 0.8333, 0.3333, 0.111], ["Si", 0.0, 0.6667, 0.111], ["Si", 0.0, 0.1667, 0.111], ["C", 0.1667, 0.6667, 0.1249], ["C", 0.3333, 0.0, 0.1249], ["C", 0.1667, 0.1667, 0.1249], ["C", 0.3333, 0.5, 0.1249], ["C", 0.5, 0.8333, 0.1249], ["C", 0.5, 0.3333, 0.1249], ["C", 0.6667, 0.6667, 0.1249], ["C", 0.8333, 0.0, 0.1249], ["C", 0.6667, 0.1667, 0.1249], ["C", 0.8333, 0.5, 0.1249], ["C", 0.0, 0.8333, 0.1249], ["C", 0.0, 0.3333, 0.1249], ["Si", 0.1667, 0.6667, 0.1665], ["Si", 0.3333, 0.0, 0.1665], ["Si", 0.1667, 0.1667, 0.1665], ["Si", 0.3333, 0.5, 0.1665], ["Si", 0.5, 0.8333, 0.1665], ["Si", 0.5, 0.3333, 0.1665], ["Si", 0.6667, 0.6667, 0.1665], ["Si", 0.8333, 0.0, 0.1665], ["Si", 0.6667, 0.1667, 0.1665], ["Si", 0.8333, 0.5, 0.1665], ["Si", 0.0, 0.8333, 0.1665], ["Si", 0.0, 0.3333, 0.1665], ["C", 1.0, 0.5, 0.1802], ["C", 0.1667, 0.8333, 0.1802], ["C", 0.0, 0.0, 0.1802], ["C", 0.1667, 0.3333, 0.1802], ["C", 0.3333, 0.6667, 0.1802], ["C", 0.3333, 0.1667, 0.1802], ["C", 0.5, 0.5, 0.1802], ["C", 0.6667, 0.8333, 0.1802], ["C", 0.5, 1.0, 0.1802], ["C", 0.6667, 0.3333, 0.1802], ["C", 0.8333, 0.6667, 0.1802], ["C", 0.8333, 0.1667, 0.1802], ["Si", 1.0, 0.5, 0.222], ["Si", 0.1667, 0.8333, 0.222], ["Si", 0.0, 0.0, 0.222], ["Si", 0.1667, 0.3333, 0.222], ["Si", 0.3333, 0.6667, 0.222], ["Si", 0.3333, 0.1667, 0.222], ["Si", 0.5, 0.5, 0.222], ["Si", 0.6667, 0.8333, 0.222], ["Si", 0.5, 1.0, 0.222], ["Si", 0.6667, 0.3333, 0.222], ["Si", 0.8333, 0.6667, 0.222], ["Si", 0.8333, 0.1667, 0.222], ["C", 0.1667, 0.6667, 0.2359], ["C", 0.3333, 0.0, 0.2359], ["C", 0.1667, 0.1667, 0.2359], ["C", 0.3333, 0.5, 0.2359], ["C", 0.5, 0.8333, 0.2359], ["C", 0.5, 0.3333, 0.2359], ["C", 0.6667, 0.6667, 0.2359], ["C", 0.8333, 0.0, 0.2359], ["C", 0.6667, 0.1667, 0.2359], ["C", 0.8333, 0.5, 0.2359], ["C", 0.0, 0.8333, 0.2359], ["C", 0.0, 0.3333, 0.2359], ["H", 0.1667, 0.6667, 0.2595], ["H", 0.3333, 0.0, 0.2595], ["H", 0.1667, 0.1667, 0.2595], ["H", 0.3333, 0.5, 0.2595], ["H", 0.5, 0.8333, 0.2595], ["H", 0.5, 0.3333, 0.2595], ["H", 0.6667, 0.6667, 0.2595], ["H", 0.8333, 0.0, 0.2595], ["H", 0.6667, 0.1667, 0.2595], ["H", 0.8333, 0.5, 0.2595], ["H", 0.0, 0.8333, 0.2595], ["H", 0.0, 0.3333, 0.2595], ["Tb", 0.8604, 0.2586, 0.8077], ["Tb", 0.8245, 0.0238, 0.6662], ["O", 0.3205, 0.5352, 0.8588], ["Tb", 0.5696, 0.8803, 0.8006], ["O", 0.6918, 0.5812, 0.8529], ["Tb", 0.4452, 0.3233, 0.7263], ["O", 0.3668, 0.0099, 0.9067], ["O", 0.0138, 0.4927, 0.9642], ["N", 0.5322, 0.8586, 0.9004], ["Tb", 0.2628, 0.4651, 0.6752], ["O", 0.1741, 0.5562, 0.9141], ["O", 0.4413, 0.9056, 0.7499], ["Tb", 0.6937, 0.9867, 0.9361], ["O", 0.6449, 0.2189, 0.9021], ["O", 0.1854, 0.4483, 0.7492], ["N", 0.6548, 0.8195, 0.646], ["O", 0.0159, 0.3269, 0.6941], ["O", 0.3763, 0.0949, 0.7041], ["O", 0.0587, 0.5022, 0.8157], ["O", 0.6349, 0.0376, 0.6925], ["O", 0.8814, 0.483, 0.8846], ["Tb", 0.6453, 0.5866, 0.6679], ["O", 0.671, 0.3683, 0.6381], ["O", 0.3208, 0.6496, 0.9652], ["Tb", 0.6362, 0.1005, 0.7389], ["O", 0.8241, 0.1819, 0.9649], ["Tb", 0.9197, 0.0936, 0.8685], ["O", 0.0209, 0.5038, 0.6389], ["O", 0.7288, 0.7068, 0.9099], ["O", 0.0033, 0.0091, 0.6417], ["Tb", 0.423, 0.1527, 0.8081], ["Tb", 0.102, 0.5231, 0.8653], ["Tb", 0.6088, 0.5851, 0.8103], ["N", 0.6368, 0.5052, 0.7578], ["Tb", 0.5312, 0.0196, 0.87], ["O", 0.3232, 0.1576, 0.9645], ["Tb", 0.1984, 0.984, 0.8766], ["O", 0.1527, 0.3181, 0.6395], ["O", 0.5933, 0.7329, 0.7634], ["Ge", 0.7462, 0.7062, 0.757], ["N", 0.8428, 0.7601, 0.7916], ["Ge", 0.9367, 0.8798, 0.7243], ["N", 0.0567, 0.8504, 0.7019], ["Ge", 0.0793, 0.1644, 0.9346], ["O", 0.3222, 0.6545, 0.6401], ["O", 0.6047, 0.7629, 0.8346], ["Ge", 0.1731, 0.4931, 0.9489], ["O", 0.0392, 0.2092, 0.7866], ["Ge", 0.6886, 0.3821, 0.7738], ["N", 0.6784, 0.3393, 0.8126], ["Tb", 0.542, 0.6685, 0.8781], ["O", 0.236, 0.2653, 0.7036], ["Tb", 0.215, 0.4302, 0.8022], ["O", 0.4273, 0.9468, 0.8237], ["N", 0.8163, 0.204, 0.643], ["O", 0.1299, 0.7458, 0.8562], ["O", 0.8483, 0.6864, 0.963], ["Ge", 0.9188, 0.3599, 0.6651], ["Tb", 0.8366, 0.3456, 0.9288], ["Tb", 0.9029, 0.7105, 0.8721], ["Tb", 0.0196, 0.9848, 0.7996], ["O", 0.1435, 0.7046, 0.7575], ["O", 0.7374, 0.0727, 0.777], ["Ge", 0.0275, 0.8493, 0.9478], ["Tb", 0.201, 0.7512, 0.8067], ["O", 0.4652, 0.4852, 0.6398], ["Tb", 0.1912, 0.0721, 0.6731], ["O", 0.4079, 0.1679, 0.8558], ["O", 0.3794, 0.3572, 0.8138], ["O", 0.2178, 0.9678, 0.7911], ["Tb", 0.0561, 0.2111, 0.7363], ["O", 0.7437, 0.1048, 0.8443], ["N", 0.9976, 0.9486, 0.8502], ["O", 0.0653, 0.2933, 0.848], ["O", 0.8251, 0.3525, 0.7568], ["N", 0.1616, 0.8199, 0.9634], ["O", 0.5043, 0.979, 0.9629], ["O", 0.1791, 0.8644, 0.6395], ["Tb", 0.2986, 0.3215, 0.8638], ["O", 0.5836, 0.3878, 0.6921], ["Tb", 0.4684, 0.8182, 0.6718], ["O", 0.3511, 0.669, 0.7928], ["Tb", 0.24, 0.927, 0.7411], ["O", 0.2236, 0.655, 0.6981], ["N", 0.0005, 0.0004, 0.9595], ["Tb", 0.3764, 0.6754, 0.7425], ["O", 0.5215, 0.2132, 0.7597], ["O", 0.6691, 0.33, 0.9611], ["N", 0.1591, 0.3253, 0.9604], ["O", 0.0747, 0.0149, 0.749], ["Ge", 0.6696, 0.6609, 0.9464], ["Tb", 0.6516, 0.3674, 0.864], ["O", 0.3591, 0.1696, 0.6399], ["Tb", 0.5572, 0.1872, 0.6676], ["N", 0.6638, 0.8093, 0.9635], ["Tb", 0.461, 0.2492, 0.9277], ["O", 0.0372, 0.8271, 0.9104], ["O", 0.8535, 0.6717, 0.6414], ["N", 0.5248, 0.4921, 0.9596], ["O", 0.9214, 0.166, 0.9154], ["N", 0.1787, 0.1646, 0.9027], ["O", 0.4763, 0.6235, 0.6981], ["Tb", 0.051, 0.6929, 0.669], ["O", 0.8827, 0.4703, 0.6891], ["Tb", 0.3315, 0.8225, 0.9304], ["Tb", 0.0261, 0.5134, 0.7311], ["O", 0.4928, 0.4105, 0.8917], ["O", 0.8899, 0.0097, 0.711], ["O", 0.4891, 0.9892, 0.6393]]}, "definitions": "The barrier for holes is the channel's valence edge less the insulator's, and that for electrons is the insulator's conduction edge less the channel's. By our own rule, the glass's valence edge passes over one filled level for every 20 anions, which in oxides usually puts it 0.2 to 0.7 eV under the highest, and with nitrogen can put it further. Its conduction edge passes over up to as many empty levels that are spread over fewer than ten atoms.", "notes_on_the_results": {"why_null": "Most of this design's stacks have no gap, so charge can cross their interfaces and pin the line-up. The mean barriers are left null, as are those of each stack with no gap."}, "run_times": ["r²SCAN and HSE06 on the channel's crystal in our DFT code (8 atoms): 8 s on 16 vCPUs (Intel Xeon).", "melt, quench and vibrations of the glass with PET-MAD, 6 runs (98 atoms): 999 to 2,184 s each on 4 vCPUs (AMD EPYC, Intel Xeon).", "r²SCAN relaxation of the glass in our DFT code, 6 runs (98 atoms): 214 to 774 s each on 16 vCPUs (AMD EPYC, Intel Xeon).", "levels of the glass in our DFT code, once with HSE06 and twice with dielectric-dependent PBE0, 6 runs (98 atoms): 334 to 624 s each on 16 vCPUs (Intel Xeon).", "melt and quench of the insulator on the channel with PET-MAD, 10 runs (277 atoms): 549 to 6,176 s each on 16 vCPUs (AMD EPYC, Intel Xeon).", "r²SCAN relaxation of the stack in our DFT code, 10 runs (373 atoms): 424 to 878 s each on 16 vCPUs (AMD EPYC, Intel Xeon)."]}